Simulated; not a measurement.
{"material": "amorphous Ge₃₅Ga₁₈Te₂₆Se₂₁", "nominal_atomic_percent": {"Ga": 18.0, "Ge": 35.0, "Se": 21.0, "Te": 26.0}, "how_its_cells_were_made": "A learned potential (a NEP) cooled 6 melts of about 100 atoms (starting temperature 1200 K) at 0.7 K/ps, under 0.3 GPa, and another, PET-MAD, annealed them. VASP, in r²SCAN+rVV10 without spin, then relaxed each glass's atoms and volume at 0 K. The melts were cooled under a load, which was chosen to bring six trial glasses near their measured densities. So fast a quench leaves more disorder than a real glass has, and the composition may really crystallise or unmix.", "cell": "Number 2 of 6. One cell's values scatter about the glass's.", "atoms_in_the_cell": {"Ga": 18, "Ge": 35, "Se": 21, "Te": 26}, "structure": {"method": "A learned potential's quench, last relaxed in r²SCAN+rVV10 by our DFT code.", "cubic_cell_side_angstrom": 14.138, "positions_angstrom": {"Ga": [[6.18, 5.11, 11.76], [1.05, 0.8, 4.37], [12.29, 3.3, 13.87], [0.17, 2.24, 10.99], [3.02, 6.96, 12.8], [5.46, 7.83, 4.41], [11.94, 7.49, 8.08], [10.16, 7.41, 12.85], [5.91, 14.0, 1.51], [10.75, 5.44, 1.29], [14.01, 9.5, 13.33], [11.7, 13.48, 10.36], [2.86, 11.88, 1.28], [8.5, 6.29, 3.33], [2.7, 2.41, 13.74], [6.25, 8.86, 11.86], [8.02, 11.98, 4.88], [2.68, 10.19, 4.91]], "Ge": [[6.1, 12.18, 12.9], [7.01, 10.57, 6.85], [2.68, 4.53, 12.31], [3.28, 2.93, 1.98], [8.43, 4.7, 7.9], [12.44, 12.48, 5.59], [7.05, 8.04, 9.73], [12.94, 8.55, 4.9], [1.36, 4.65, 8.65], [2.81, 13.5, 3.34], [13.1, 12.1, 2.15], [5.56, 1.07, 10.1], [7.24, 0.09, 7.62], [5.35, 7.18, 8.26], [8.12, 11.82, 0.56], [3.96, 9.54, 0.95], [12.08, 1.72, 10.09], [2.33, 2.05, 8.06], [10.74, 0.05, 6.56], [7.25, 3.68, 1.36], [10.4, 10.17, 9.45], [3.17, 12.78, 7.63], [1.72, 3.19, 3.9], [12.18, 11.15, 7.9], [5.41, 5.36, 4.48], [5.19, 8.87, 6.54], [8.6, 9.13, 8.13], [7.01, 12.93, 10.67], [13.99, 9.19, 10.74], [8.67, 0.69, 12.4], [3.18, 6.42, 9.13], [0.8, 6.83, 5.28], [11.95, 4.14, 4.2], [10.74, 11.26, 1.73], [9.0, 11.24, 11.28]], "Se": [[8.36, 9.53, 12.94], [6.04, 5.09, 7.4], [0.53, 4.69, 11.09], [12.56, 5.68, 13.89], [3.41, 8.5, 3.34], [5.5, 6.96, 13.21], [2.15, 1.1, 10.33], [2.9, 9.42, 7.14], [13.54, 9.18, 7.32], [7.63, 8.45, 3.66], [4.21, 4.46, 10.39], [7.62, 4.33, 4.38], [11.62, 8.12, 10.43], [9.8, 7.38, 6.96], [8.41, 5.95, 0.81], [4.65, 0.8, 7.66], [4.52, 10.46, 12.27], [1.84, 8.24, 0.33], [2.6, 8.09, 10.73], [3.9, 12.29, 5.18], [10.95, 6.4, 3.53]], "Te": [[4.77, 1.25, 3.4], [6.41, 2.85, 12.96], [10.42, 10.81, 4.49], [8.41, 0.47, 1.03], [4.05, 13.88, 13.75], [0.75, 0.1, 6.87], [5.69, 11.26, 9.02], [10.86, 2.89, 1.93], [3.45, 4.02, 5.69], [10.71, 12.77, 12.68], [12.83, 0.31, 3.28], [0.09, 1.56, 13.58], [9.64, 13.02, 8.65], [13.38, 5.46, 7.14], [13.78, 11.91, 9.91], [11.49, 2.38, 7.61], [11.77, 9.02, 0.69], [4.79, 5.03, 1.82], [6.39, 11.6, 2.67], [8.35, 5.87, 10.48], [0.13, 5.18, 3.16], [0.44, 12.05, 14.11], [7.83, 2.21, 9.17], [0.42, 10.25, 3.53], [8.52, 0.52, 5.11], [10.45, 2.82, 11.94]]}}, "density": {"method": "The volume that VASP's r²SCAN+rVV10 gave after the learned potential's quench.", "known_error": "It was about 4% under the measured density in 32 chalcogenide glasses and films.", "g_per_cm3": 5.16}, "thermal_conductivity": {"method": "Calculated by the harmonic theory of Allen and Feldman, in r²SCAN+rVV10 without spin, by our plane-wave PAW DFT code. That relaxed the cell's atoms again at its volume, to 0.003 eV/Å, and found its force constants by perturbation theory, at 420 eV and Γ. They were interpolated to 4×4×4 wavevectors. The long-ranged forces of the Born charges are left out in this cell, where the filled and empty levels at that k-point, which may be a defect's, lie within 0.5 eV, and the levels there are smeared by 0.05 eV. A mode's diffusivity sums its couplings to the others by the heat flux, and we gave that sum's delta function a Gaussian's standard deviation of 0.4 meV, which is four spacings of the lower half of the modes. The modes have Bose–Einstein statistics, and the structure is frozen at every temperature. Anharmonicity, the long free paths of sound waves, any electrons' heat and a film's interfaces are left out.", "known_error": "It usually reads low, and it failed its check on changes. For about 35 chalcogenide glasses and films at room temperature, it gave a median of about 0.75 of the measured value, and 0.6 to 1.15 for eight in ten. Most bulk selenides read about 0.7, as did Ge₂Sb₂Te₅, the best-measured film, while one laboratory's films and two Te-rich glasses mostly read high. It followed the changes among bulk Ge–Ga–Se glasses, but among like tellurides it did worse than assuming none. Other temperatures are unchecked, and many such glasses soften or crystallise below 600 K.", "at_300_k_w_per_m_k": 0.187, "along_x_y_and_z_at_300_k_w_per_m_k": [0.193, 0.192, 0.177], "by_temperature_w_per_m_k": {"100 K": 0.169, "150 K": 0.18, "200 K": 0.184, "250 K": 0.186, "300 K": 0.187, "400 K": 0.189, "500 K": 0.189, "600 K": 0.189}}, "run_times": ["r²SCAN+rVV10 relaxation, perturbation theory and Allen–Feldman sums in our DFT code (100 atoms): 3,497 s on 16 vCPUs (AMD EPYC)."]}